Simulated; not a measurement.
{"formula": "SrCeMoN4", "space_group": "P2_1/m", "property": "relaxed structure and formation energy", "method": {"name": "r²SCAN", "program": "dft", "known_error": "On compounds other than oxides and halides in our tests, it missed measured formation enthalpies by 0.06 eV per atom and volumes by 1.6% on average. Its competing phases and elements may have used any of our builds. Put on one zero, their energies agreed within 0.13 meV per atom in nine of ten, but about one magnetic run in fifty ended in another state."}, "notes": ["A learned potential took the relaxation's first steps, and DFT finished it. No distortion of lower symmetry was looked for, except any that an order of spins or orbitals brings, so the crystal may be unstable against one.", "The hull is built from a list of measured and predicted phases of these elements, in the same method. Most of those were relaxed by a learned potential and then loosely by DFT, which in a few left the potential's cell as it was.", "In our tests the cohesive energies of 22 transition metals missed by 0.4 eV per atom on average, and a compound carries its elements' errors in proportion.", "A label such as N1 counts that element's sites, in the structure's order.", "The formation energy is relative to fcc Sr (ferromagnetic in r²SCAN, unlike the real metal; the moments lower that metal by about 8 meV per Sr atom), fcc Ce, bcc Mo and N₂ molecules.", "Our list of phases has no other structure of this formula, so none was compared.", "The gap in r²SCAN is typically 20 to 30% too narrow, by our tests."], "values": {"formation_energy_eV_per_atom": -1.09, "energy_above_hull_meV_per_atom": 76, "cohesive_energy_eV_per_atom": 5.45, "band_gap_eV": 1.3, "gap_is_direct": true, "least_direct_gap_eV": 1.3, "density_g_per_cm3": 5.28, "volume_Å3_per_atom": 17.07, "magnetic_order": "none", "dimensions_of_bonding": 3, "is_polar": false, "nearest_neighbours_Å": {"Mo–N": 1.8, "Ce–N": 2.32, "Sr–N": 2.55}, "neighbours": {"Sr": "8 N at 2.55 to 3.14 Å", "Ce": "6 N at 2.32 to 2.59 Å, 4 Mo (1 at 3.11, 1 at 3.18 and 2 at 3.41 Å), 2 Sr at 3.54 and 3.58 Å and 2 Ce at 3.77 Å [distorted CeN₆ trigonal prism; 2 more N at 3.30 Å]", "Mo": "4 N (1 at 1.80, 1 at 1.85 and 2 at 1.87 Å) and 4 Ce (1 at 3.11, 1 at 3.18 and 2 at 3.41 Å) [MoN₄ tetrahedron, angles 100 to 119°]", "N1": "1 Mo at 1.80 Å, 1 Ce at 2.42 Å and 1 Sr at 2.55 Å", "N2": "1 Mo at 1.85 Å, 1 Ce at 2.37 Å and 3 Sr (1 at 2.60 and 2 at 3.14 Å)", "N3": "1 Mo at 1.87 Å, 2 Ce at 2.32 and 2.59 Å and 2 Sr at 2.85 and 3.09 Å"}, "shortest_distances_of_other_pairs_Å": {"Sr–Mo": 3.47}, "lowest_mixture_of_other_formulas": [{"formula": "Sr3Mo2N6", "space_group": "C2", "share_of_atoms": 0.524, "formation_energy_eV_per_atom": -0.966, "structure_is_by_analogy": true}, {"formula": "Ce3MoN6", "space_group": "Cmc2_1", "share_of_atoms": 0.476, "formation_energy_eV_per_atom": -1.386, "structure_is_from": "Alexandria"}], "energy_above_that_mixture_meV_per_atom": 76}, "structure": {"cell": {"a": 6.028, "b": 5.894, "c": 7.053, "beta": 107.5}, "sites": [["Sr", "2e", 0.213, 0.25, 0.4295], ["Ce", "2e", 0.2963, 0.25, 0.9541], ["Mo", "2e", 0.7556, 0.25, 0.8203], ["N", "2e", 0.9561, 0.25, 0.0685], ["N", "2e", 0.9619, 0.25, 0.6715], ["N", "4f", 0.4511, 0.5068, 0.2083]], "relaxed_in": "r²SCAN", "before_relaxation": {"source": "a calculated one from the Alexandria database", "space_group": "P2_1/m", "cell": {"a": 6.072, "b": 5.946, "c": 7.093, "beta": 106.94}, "sites": [["Sr", "2e", 0.2137, 0.25, 0.4268], ["Ce", "2e", 0.2981, 0.25, 0.9526], ["Mo", "2e", 0.7591, 0.25, 0.822], ["N", "2e", 0.9611, 0.25, 0.0698], ["N", "2e", 0.9658, 0.25, 0.6712], ["N", "4f", 0.4484, 0.5069, 0.2053]]}}, "notes_on_the_results": {"notes": ["Through its 8 N, Sr shares faces with 2 Ce, edges with 4 Sr and 3 Mo, and corners with 2 Sr, 6 Ce and 2 Mo. Through its 6 N, Ce shares faces with 2 Sr, edges with 2 Ce and 2 Mo, and corners with 6 Sr and 2 Mo. Through its 4 N, Mo shares edges with 3 Sr and 2 Ce, and corners with 2 Sr and 2 Ce.", "No moments survive from a start with parallel spins.", "The band gap is direct, at a point near k = (0.46, 0, −0.13). The conduction bands are as low at the zone-boundary point k = (0.5, 0, 0), to within 0.01 eV. Here k is in the reciprocal axes of the conventional cell."]}, "run_times": {"relaxation_and_ground_state": ["The learned potential PET-MAD, first guess at the structure, which DFT may not use (14 atoms): 16 s on 4 vCPUs (Intel Xeon).", "r²SCAN single point, 2 runs (14 atoms): 16 s (40 k-points, spin-polarised) and 37 s (160 k-points) on 4 vCPUs (Intel Xeon).", "r²SCAN relaxation (14 atoms, 40 k-points, 7 steps): 11 s on 16 vCPUs (Intel Xeon).", "r²SCAN single point with band energies (14 atoms, 40 k-points, bands at 115 k-points): 11 s on 16 vCPUs (Intel Xeon).", "r²SCAN single point with band energies, 2 runs (14 atoms, 40 k-points): 11 s (bands at 20 k-points) and 29 s (bands at 36 k-points) on 4 vCPUs (Intel Xeon).", "Together these used 13 vCPU-minutes."]}}